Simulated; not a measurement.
{"film": "amorphous In–Ga–Zn oxide (In:Ga:Zn = 4:2:3)", "defect": "one added H", "method": "Plane-wave PAW DFT in VASP 6.6.1, with the potentials In_d, Ga_d_GW, Zn, O and H, at 450 eV, in a periodic amorphous cell of about 72 metal atoms, made self-consistent at the one k-point (¼, ¼, ¼). Each run begins with a rough one in PBEsol, which in a charged cell gives a BRMIX warning, as it starts from neutral atoms. Every run is a single point at a structure that r²SCAN relaxed in our DFT code, in a cell that a learned potential had quenched. A defect's structure is a minimum from a search about one site. It needn't be the lowest there, nor its charge the stable one. The cell has one defect for about 100 O, and a uniform background cancels any charge. Its O are matched to the perfect film's by the least movement, which also names any vacant site, and a distance from the defect is from the nearest of that site and its H. r²SCAN and LAK are meta-GGAs, and HSE06 is a screened hybrid. A quadrupole coupling, as NMR sees it, is C_Q = eQV_zz/h, where V_zz is the largest principal value in size of the electric field gradient at the nucleus, with the atoms at rest and no spin. η is that tensor's asymmetry, from 0 to 1, and near 1 the sign of C_Q means little. Q is 2.85783 for ²H, −25.58 for ¹⁷O, 772 for ¹¹⁵In, 107 for ⁷¹Ga and 122 for ⁶⁷Zn, in mb (Pyykkö, Mol. Phys. 116, 1328, 2018), the last good to 8%. The cores are frozen, so their polarisation is left out. The atoms described are any H, any hydroxyl's O, the nearest metal to any H on metal and, where electrons are trapped, the nearby metal or pair of metals whose spheres gain most s electrons in r²SCAN. Beside an H, those must also match the metals that hold the electrons in our DFT code. If that leaves no O or no metal, the most changed one is added, which is that within 4 Å whose 1s level the defect moves most, up or down. In, Ga and Zn count as bonded to O within 2.65, 2.35 and 2.5 Å, and to H within 2.45, 2.2 and 2.25, and H to O within 1.3.", "film's_making": "The film is modelled by 6 cubic, periodic and stoichiometric cells of 168 atoms, with no surface and no hydrogen of their own. A learned potential cooled each from a melt, at 10 K/ps from 1,900 to 700 K, at no pressure. 2 more of this film's cells were dropped for beginning to crystallise. r²SCAN relaxed the cells to zero pressure, though a cube keeps a shear stress of about 1 GPa, and aged them: it put a vacancy (neutral, and +2) or a proton at each O, or a hydride beside each metal atom, relaxed, undid that and relaxed again, and kept any form that was over 0.04 eV lower with no O–O or metal–metal bond. A wider search can still find lower ones. A sputtered or ALD film isn't made so, and its structure may differ.", "known_errors": "Against PySCF's r²SCAN with all electrons in 11 small molecules, the gradients at In, Ga and Zn were on average 10 to 12% too small with the usual potentials, and 2 to 4% with semicore ones, which free the next s and p shells. With either they were about 4% too small at O, and 3% too large at H. In four cells of amorphous InGaZnO₄, semicore potentials raised In's by 10%, Ga's by 9% and Zn's by 4%. No value here is corrected for that. In five defects' cells with the usual potentials, a cutoff of 600 eV or four k-points moved an element's in r²SCAN by under 1% on average. No larger cell was tried, and no second code has repeated a film.", "lab_check": "Against seven measured couplings of Zn, Ga and O in crystalline oxides and hydroxides, r²SCAN's median miss was 20%, which misses our bar of 15%, LAK's 20% and HSE06's 18%. r²SCAN's were 20 to 26% too small at three Ga, 43% at the one Zn, and up to 17% too large at three O. With semicore potentials, which we tried afterwards, its median miss was 18%. We found none at In or H, or in a film.", "series": "Quadrupole couplings: added H atoms in amorphous In–Ga–Zn oxide (In:Ga:Zn = 4:2:3)", "cell": {"name": "cell 6, site 152", "atoms_with_no_defect": "In32 Ga16 Zn24 O96", "side_Å": 13.03, "film's_density_g/cm³": 6.04}, "charge": "−1", "hydrogen_is": "H on metal", "atoms_within_4_Å_of_the_defect_or_described_below,_by_their_numbers_in_this_cell,_xyz_in_Å": "H 168: 0.00 0.00 0.00; In 17: -0.89 1.59 -0.82; In 26: 1.60 -1.19 -0.22; In 1: -0.88 -0.83 1.98; O 77: 0.48 -2.22 1.35; O 127: 2.53 0.83 0.45; O 76: 0.64 2.62 0.24; O 140: -1.83 0.25 -2.06; O 152: 0.17 -2.50 -1.38; O 72: -2.69 -0.43 1.13; Zn 58: 1.55 1.59 2.07; Zn 59: -1.36 -1.57 -2.21; O 157: 0.14 0.65 3.00; O 153: -2.35 2.24 0.50; O 110: 2.59 -0.91 -1.99; Ga 47: 2.38 2.39 -0.57; O 145: 2.11 2.11 -2.34; O 99: -0.89 2.73 -2.63; O 159: 3.32 -1.82 0.95; Zn 56: 0.06 -3.96 0.19", "about_this_form": ["This form came from a search for H on metal, which usually isn't the lowest at this charge: in r²SCAN a hydroxyl beside a metal–metal bond is often lower.", "The film doesn't go back once this defect is undone, so its changes include a lasting rearrangement."], "nuclei": [{"nucleus": "²H of atom 168", "is": "an H on metal", "neighbours_(and_how_many_O_each_metal_has)": "In at 2.00 Å (4 O), In at 2.01 Å (5 O), In at 2.32 Å (4 O); nearest O at 2.64 and 2.70 Å", "C_Q_MHz": {"r²SCAN": 0.039, "LAK": 0.041, "HSE06": 0.04}, "η": {"r²SCAN": 0.59, "LAK": 0.59, "HSE06": 0.62}}, {"nucleus": "¹⁷O of atom 140", "is": "the most changed O within 4 Å", "neighbours_(and_how_many_O_each_metal_has)": "Zn at 1.88 Å (4 O), In at 2.05 Å (4 O), In at 2.17 Å (6 O)", "from_the_defect_Å": 2.76, "in_the_perfect_film": "Zn at 1.96 Å (4 O), In at 2.05 Å (4 O), In at 2.24 Å (6 O), In at 2.41 Å (5 O)", "moved_from_there_Å": 2.18, "in_the_perfect_film_in_r²SCAN": {"C_Q_MHz": 2.62, "η": 0.36}, "C_Q_MHz": {"r²SCAN": 3.37, "LAK": 2.98, "HSE06": 3.59}, "η": {"r²SCAN": 0.32, "LAK": 0.32, "HSE06": 0.29}}, {"nucleus": "¹¹⁵In of atom 17", "is": "the nearest metal to an H on metal", "neighbours": "O at 2.05, 2.07, 2.13 and 2.14 Å; H at 2.00 Å; nearest metal In at 3.30 Å", "from_the_defect_Å": 2.0, "in_the_perfect_film": "O at 2.03, 2.04, 2.05 and 2.07 Å; nearest metal Ga at 3.26 Å", "moved_from_there_Å": 0.2, "in_the_perfect_film_in_r²SCAN": {"C_Q_MHz": 51, "η": 0.34}, "C_Q_MHz": {"r²SCAN": -219, "LAK": -217, "HSE06": -235}, "η": {"r²SCAN": 0.36, "LAK": 0.37, "HSE06": 0.37}}], "other_atoms_within_4_Å": {"columns": "the atom (and its neighbours), its distance from the defect in Å, C_Q in MHz in the perfect film in r²SCAN, the same here in r²SCAN, LAK and HSE06, and η here in r²SCAN", "rows": ["In 26 (5 O and 1 H, was 6 O) 2.01 238 221 219 233 0.98", "In 1 (4 O and 1 H, was 5 O) 2.32 157 221 220 233 0.64", "O 77 (In3Zn) 2.64 -3.07 -3.05 -2.83 -3.26 0.63", "O 127 (In2GaZn) 2.70 -2.00 -1.95 -1.89 -2.01 0.43", "O 76 (In2GaZn) 2.71 4.30 3.73 3.52 3.89 0.29", "O 152 (InGaZn2) 2.86 1.89 2.87 2.64 3.02 0.48", "O 72 (InGa2) 2.95 5.22 5.14 4.80 5.34 0.45", "Zn 58 (5 O) 3.03 -13.4 -12.0 -12.3 -12.5 0.92", "Zn 59 (4 O) 3.03 -33.5 26.9 27.4 27.5 0.89", "O 157 (In2Zn2, was In2Zn) 3.08 5.04 2.95 2.68 3.15 0.17", "O 153 (In2Ga) 3.29 4.64 4.18 3.68 4.52 0.53", "O 110 (In2Zn) 3.39 5.51 5.77 5.37 5.99 0.34", "Ga 47 (4 O) 3.42 20.2 20.6 20.7 21.7 0.49", "O 145 (InGaZn) 3.80 4.55 4.59 4.18 4.83 0.88", "O 99 (In2Zn2) 3.89 -2.74 -1.67 -1.66 -1.72 0.80", "O 159 (In4) 3.91 2.19 2.26 2.10 2.44 0.36", "Zn 56 (5 O) 3.97 -25.6 -17.9 -18.2 -18.6 0.64"]}, "run_times": ["r²SCAN ground state, with core levels and field gradients, in VASP, 2 runs (168 to 169 atoms): 496 to 658 s each on 16 vCPUs (AMD EPYC).", "LAK ground state, with core levels and field gradients, in VASP (169 atoms): 697 s on 16 vCPUs (Intel Xeon).", "HSE06 ground state, with core levels and field gradients, in VASP (169 atoms): 3,509 s on 16 vCPUs (Intel Xeon)."]}